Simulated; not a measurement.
{"formula": "Os2NBr8", "space_group": "C2/m", "property": "orbital make-up of the electronic states", "method": {"name": "r²SCAN+rVV10, with Löwdin's projections of the states", "program": "our DFT code", "known_error": "In our tests on 61 crystals, our DFT code and VASP agreed within 0.05 eV on a centre and 1 point on a share nine times in ten, but another choice of orbitals often changes a share by 10 to 60% of itself, and typically moves a centre by 0.1 eV, or by 0.3 for an early metal's d and 0.7 for a metal's p."}, "notes": ["Our DFT code projects the states on free atoms' orbitals, made orthogonal by Löwdin's method, and our own script averages over energy, so counts and shares are approximate.", "A shell's centre is the mean energy of the middle 80% of its filled states, over all its element's atoms, and its marks are the means around their 10% and 90% points. Its count includes its share of the bonds, so a formally empty shell has one too.", "What a shell has below the lowest energy that is counted, as in the 2s bands of N, O and F, is left out, so its count can be short.", "Energies are from the valence-band top, and states are counted down to −12 eV. A shell may have gaps between its marks, so its centre is a mean and needn't be a level. Weight in a distant band can pull a mark far out, and the centre too.", "The shares of the highest filled and the lowest empty state are means over any states that are degenerate with them. Those within 0.3 eV can differ, since a flatter band nearby can outweigh that state.", "The rest of the states lies in shells that aren't named, such as most elements' outer s, or in no orbital, as between the atoms. Most metals' empty p shells aren't projected on, so their neighbours' counts and shares take in part of that weight.", "These states are calculated without spin–orbit coupling, which would split Br 4p and Os 5d.", "The remaining notes are on the crystal's structure and ground state.", "r²SCAN+rVV10 can choose the wrong magnetic order, or give one to a crystal that really has none."], "caution": "The crystal's structure or ground state is in some doubt; see the notes after the results.", "structure": {"cell": {"a": 9.581, "b": 11.406, "c": 6.894, "beta": 120.86}, "sites": [["Os", "4i", 0.0791, 0, 0.8214], ["N", "2a", 0, 0, 0], ["Br", "4i", 0.2, 0, 0.5515], ["Br", "4i", 0.3603, 0, 0.1297], ["Br", "8j", 0.0591, 0.2129, 0.7845]], "relaxed_in": "r²SCAN+rVV10", "starting_structure": "a calculated one from the Alexandria database"}, "values": {"filled_shells": {"Os 5d": {"electrons_per_atom": 6.1, "centre_eV": -3.64, "lower_mark_eV": -6.4, "upper_mark_eV": -0.5}, "N 2p": {"electrons_per_atom": 3.5, "centre_eV": -5.97, "lower_mark_eV": -7.8, "upper_mark_eV": -2.4}, "Br 4p": {"electrons_per_atom": 5.2, "centre_eV": -2.34, "lower_mark_eV": -4.8, "upper_mark_eV": -0.6}}, "shares_within_0.3_eV_of_the_valence_band_top_percent": {"Br 4p": 65, "Os 5d": 33, "the rest": 1}, "shares_within_0.3_eV_of_the_conduction_band_bottom_percent": {"Br 4p": 65, "Os 5d": 34, "the rest": 1}, "shares_of_the_highest_filled_state_percent": {"Br 4p": 70, "Os 5d": 28, "the rest": 1}, "shares_of_the_lowest_empty_state_percent": {"Br 4p": 62, "Os 5d": 37, "the rest": 1}}, "ground_state": {"method": "r²SCAN+rVV10", "program": "our DFT code", "energy_above_hull_meV_per_atom": 23, "magnetic_order": "antiferromagnetic"}, "notes_on_the_results": {"notes": ["The remaining notes are on the crystal's structure and ground state.", "Another structure of this formula, one built by analogy with a form of W₂NCl₈, in space group P-1, lies 22 meV per atom below the crystal.", "In r²SCAN+rVV10, a gap as narrow as this crystal's is often half the real one, or less."]}, "run_times": {"this_property": ["Our DFT code, r²SCAN+rVV10 single point with density of states (22 atoms, 48 k-points, 294-point k-mesh for the density of states, spin-polarised): 1.7 min on 16 vCPUs (Intel Xeon)."]}}